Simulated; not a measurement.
{"formula": "WSb2O6", "space_group": "P-1", "property": "surface energy and band edges", "of": {"face": "(1 0 0)", "termination": "Sb, with O at 0.31 Å and O at 1.12 Å beneath it as cut"}, "method": {"name": "r²SCAN on a slab, with HSE06 for the band edges that are marked so", "program": "dft", "known_error": "In our tests on ten faces, ionisation energies were on average 0.4 eV off in HSE06 and 0.8 in r²SCAN, and up to 1.1 and 1.7 too low (MgO), and seven faces' affinities 0.3 and 0.4 eV off on average, and up to 0.9 and 1.2; the surface energy is untested."}, "notes": ["The cut isn't flat, but goes round some atoms.", "The cut breaks 5.5 Sb–O (2.01 to 2.51 Å) and 2.8 W–O (2.13 Å) bonds per nm², besides 2.8 Sb–O (2.66 Å) contacts, for the two new faces together.", "The slab is bare and stoichiometric. A learned potential (PET-OMat) chose its cut and starting positions, from which r²SCAN relaxed it, with its middle held. A reconstruction may have been missed.", "The values leave out spin–orbit coupling.", "The remaining notes are on the crystal's structure and ground state.", "The gap in r²SCAN is typically 20 to 30% too narrow, by our tests."], "structure": {"cell": {"a": 7.471, "b": 7.501, "c": 10.252, "alpha": 70.81, "beta": 71.17, "gamma": 83.31}, "sites": [["W", "2i", 0.2277, 0.2714, 0.0107], ["W", "2i", 0.2681, 0.7734, -0.0002], ["Sb", "2i", 0.0683, 0.1255, 0.671], ["Sb", "2i", 0.1279, 0.5683, 0.6682], ["Sb", "2i", 0.3787, 0.9235, 0.3335], ["Sb", "2i", 0.425, 0.374, 0.3319], ["O", "2i", 0.0246, 0.7439, 0.9432], ["O", "2i", 0.0895, 0.7337, 0.1866], ["O", "2i", 0.1241, 0.8023, 0.434], ["O", "2i", 0.1942, 0.3774, 0.5635], ["O", "2i", 0.2424, 0.0895, 0.1852], ["O", "2i", 0.2504, 0.4747, 0.0599], ["O", "2i", 0.2453, 0.0253, 0.9435], ["O", "2i", 0.2659, 0.4031, 0.813], ["O", "2i", 0.3079, 0.1173, 0.4354], ["O", "2i", 0.3833, 0.69, 0.5626], ["O", "2i", 0.4011, 0.7576, 0.8147], ["O", "2i", 0.4749, 0.7541, 0.0577]], "relaxed_in": "r²SCAN", "starting_structure": "a calculated one from the Materials Cloud three-dimensional crystals database, as copied in the data set Massive Atomic Diversity", "slab": {"atoms": 108, "thickness_A": 21.2, "surface_cell": {"a": 7.5, "b": 10.25, "gamma": 70.8}}}, "values": {"surface_energy_J_per_m2": 0.44, "ionisation_energy_eV": 5.96, "electron_affinity_eV": 4.15, "ionisation_energy_hse06_eV": 6.37, "electron_affinity_hse06_eV": 3.91, "gap_at_face_eV": 1.82, "tensile_surface_stress_averaged_over_directions_N_per_m": 0.1, "outer_atoms_move_out_from_slab_middle_A": {"Sb": -0.45}}, "ground_state": {"method": "r²SCAN", "program": "dft", "energy_above_hull_meV_per_atom": 0, "magnetic_order": "none"}, "notes_on_the_results": {"notes": ["Relaxing forms new Sb–O bonds of 2.00 Å in place of severed ones.", "Another cut of this face gives 0.62 J/m²."]}, "run_times": {"this_property": ["The learned potential PET-OMat, first guess at the structure, which DFT may not use (36 atoms): 17 s on 4 vCPUs (AMD EPYC).", "The learned potential PET-OMat, screening and relaxations of candidate slabs, 4 runs: from 3.1 min (at most 128 atoms, 1 face) to 23 min (at most 128 atoms, 13 faces) on 16 vCPUs (AMD EPYC), summing to 37 min.", "r²SCAN relaxation in a fixed cell, 8 runs (cell with vacuum): from 55 s (72 atoms, 6 k-points, 10 steps) to 2.2 min (108 atoms, 6 k-points, 8 steps) on 16 vCPUs (AMD EPYC), summing to 11 min.", "r²SCAN single point, 14 runs: from 10 s (36 atoms, 24 k-points) to 48 s (108 atoms, 6 k-points, cell with vacuum) on 16 vCPUs, summing to 6.3 min.", "r²SCAN single point with band energies, 6 runs: from 9 s (36 atoms, 18 k-points, bands at 1 k-point) to 98 s (108 atoms, 6 k-points, bands at 17 k-points, cell with vacuum) on 16 vCPUs (AMD EPYC), summing to 6.3 min.", "HSE06 single point (36 atoms, 18 k-points): 21 s on 32 vCPUs (AMD EPYC).", "HSE06 single point, 3 runs (72 atoms, 4 k-points, cell with vacuum): 87 s to 2.5 min each on 16 vCPUs (AMD EPYC), summing to 6.2 min.", "Together these used 18 vCPU-hours.", "These runs were for 4 cuts of its faces together."]}}